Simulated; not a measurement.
{"material": "amorphous Hf₀.₆P₀.₄O₂.₂ on Si", "family": "amorphous insulators on silicon, germanium and other cubic channels", "design": {"channel": "Si", "host": "Hf", "guest": "P", "share": 0.4, "nitrogen": 0}, "what": "one periodic stack of amorphous Hf₀.₆P₀.₄O₂.₂ and Si(001), with two interfaces", "formula": "Hf21O93P14Si88", "method": "A stack is periodic, with two abrupt interfaces on Si(001), and has no native oxide, interlayer, hydrogen or fixed charge. The insulator has just enough extra anions to take the electrons of the faces' cut bonds. The insulator was melted and quenched between the faces by the learned potential PET-MAD, with every mass set to 25 u, under restraints that keep the channel whole, its back bonds free of anions, the anions apart and the film unpolarised. Then r²SCAN relaxed it for up to about eight steps at one k-point, with the channel's inner planes held, and lined up the two sides by the potentials at their atoms. The insulator's edges are medians over 6 cells of the glass alone, which PET-MAD quenched and r²SCAN relaxed. They are from PBE0 with 1/ε∞ of exact exchange, in one snapshot of PET-MAD's zero-point and 300 K vibrations. The channel's edges are HSE06's at r²SCAN's lattice, with the valence edge raised as spin–orbit coupling raises r²SCAN's. The code is our DFT code, but for the channel's lattice and spin–orbit shift and the glass's ε∞, which are VASP's.", "check_against_measurements": {"summary": "This method failed its check, against internal photoemission from one group on 12 channels and photoemission from seven groups on silicon. Between channels, a change in the insulator's conduction edge over the channel's valence edge was 0.68 eV off (root mean square), where 0.5 was allowed and predicting no change gives 0.70. A change of insulator was 0.69 eV off for electrons, against 0.64, and 0.87 for holes, against 0.92. Without silica, both were about twice as far off as predicting no change. Against internal photoemission, the conduction edges of insulators other than silica lay 0.5 eV too low on silicon, on average, and 0.5 eV too high on germanium. Barriers for holes were 0.7 eV too high on average, and Al₂O₃'s and HfO₂'s on silicon 0.9 to 2.3 eV too high. Nine of the alloy channels weren't compared, SiGe among them. The channel's gap, which the barrier for electrons subtracts, is unchecked, as are the density, the permittivity and the bonds.", "properties": {}}, "caveats": ["The potential feels no long-range field, and it sets where the ions near the interface end up, and so the interface's dipole. Melting eight pairs again in r²SCAN moved their mean barriers by up to 0.7 eV, and the standard errors leave that out.", "A stack has a gap if r²SCAN gives it over 0.3 eV at its one k-point. The others are averaged in, and the mean is unsound if they are the majority.", "By our own rule, a cell is partly crystallised if its cations' strongest Bragg peak is over half a perfect crystal's. Glassy ones have 0.15 to 0.4 of it, and some lie between.", "The hybrid's gaps of these glasses can miss those of real films by about 2 eV either way. Silica's is 9.9 eV against a measured 8.9 (Afanas'ev and Stesmans, 2000)."], "against_photoemission": "This very pair wasn't compared. In the check's HfO₂ on Si, the insulator's conduction edge over the channel's valence edge is 0.65 eV below the median of 3 series of measurements (whose values span 0.1 eV), and the barrier for holes is 1.12 eV above the median of 6 series of measurements (whose values span 0.6 eV). In the check's Hf₀.₇Si₀.₃O₂ on Si, the insulator's conduction edge over the channel's valence edge is 0.37 eV below the median of 2 series of measurements (whose values span 0.5 eV), and the barrier for holes is 1.20 eV above the median of 2 series of measurements (whose values span 0.6 eV). In the check's Hf₀.₉Si₀.₁O₂ on Si, the insulator's conduction edge over the channel's valence edge is 0.25 eV below one group's measured value, and the barrier for holes is 0.63 eV above one group's measured value. This design may miss by another amount.", "this_stack": {"electron_barrier_ev": 1.424, "hole_barrier_ev": 5.031, "r2scan_gap_at_one_k_point_ev": 1.124}, "mean_of_all_stacks": {"electron_barrier_ev": 2.097, "hole_barrier_ev": 4.358, "percent_with_a_gap": 60.0}, "partly_crystallised": false, "strongest_bragg_peak_of_the_cations": 0.197, "mean_atom_of_the_channel_faces": {"bonds_to_insulator_anions": 2.062, "bonds_to_insulator_cations": 0.0, "bonds_along_the_face": 0.0, "share_with_under_four_bonds": 0.0}, "largest_force_left_ev_angstrom": 0.079, "quench_ps": 13.8, "structure_from_learned_potential": {"lattice_angstrom": [[10.88, 0.0, 0.0], [0.0, 10.88, 0.0], [0.0, 0.0, 31.128]], "sites_fractional": [["Si", 0.9986, 0.9727, 0.446], ["Si", 0.2683, 0.2504, 0.4389], ["Si", 0.0123, 0.5222, 0.4353], ["Si", 0.2274, 0.7158, 0.434], ["Si", 0.5256, 0.0326, 0.4341], ["Si", 0.739, 0.2263, 0.4337], ["Si", 0.459, 0.4754, 0.4411], ["Si", 0.7802, 0.7819, 0.4313], ["Si", 0.1215, 0.3665, 0.3975], ["Si", 0.3811, 0.131, 0.3903], ["Si", 0.1275, 0.876, 0.3929], ["Si", 0.3707, 0.6139, 0.3916], ["Si", 0.6221, 0.3794, 0.3983], ["Si", 0.8805, 0.1153, 0.3916], ["Si", 0.6262, 0.8814, 0.3925], ["Si", 0.8767, 0.6288, 0.3909], ["Si", 0.9989, 0.2486, 0.3504], ["Si", 0.2532, 0.0011, 0.3497], ["Si", 0.0035, 0.7531, 0.3484], ["Si", 0.2427, 0.4918, 0.3496], ["Si", 0.5053, 0.258, 0.3492], ["Si", 0.7504, 0.0014, 0.3477], ["Si", 0.4991, 0.7488, 0.351], ["Si", 0.7468, 0.4995, 0.3511], ["Si", 0.125, 0.125, 0.3058], ["Si", 0.375, 0.375, 0.3058], ["Si", 0.125, 0.625, 0.3058], ["Si", 0.375, 0.875, 0.3058], ["Si", 0.625, 0.125, 0.3058], ["Si", 0.875, 0.375, 0.3058], ["Si", 0.625, 0.625, 0.3058], ["Si", 0.875, 0.875, 0.3058], ["Si", 0.0, 0.0, 0.2621], ["Si", 0.25, 0.25, 0.2621], ["Si", 0.0, 0.5, 0.2621], ["Si", 0.25, 0.75, 0.2621], ["Si", 0.5, 0.0, 0.2621], ["Si", 0.75, 0.25, 0.2621], ["Si", 0.5, 0.5, 0.2621], ["Si", 0.75, 0.75, 0.2621], ["Si", 0.125, 0.375, 0.2184], ["Si", 0.375, 0.125, 0.2184], ["Si", 0.125, 0.875, 0.2184], ["Si", 0.375, 0.625, 0.2184], ["Si", 0.625, 0.375, 0.2184], ["Si", 0.875, 0.125, 0.2184], ["Si", 0.625, 0.875, 0.2184], ["Si", 0.875, 0.625, 0.2184], ["Si", 0.0, 0.25, 0.1748], ["Si", 0.25, 0.0, 0.1748], ["Si", 0.0, 0.75, 0.1748], ["Si", 0.25, 0.5, 0.1748], ["Si", 0.5, 0.25, 0.1748], ["Si", 0.75, 0.0, 0.1748], ["Si", 0.5, 0.75, 0.1748], ["Si", 0.75, 0.5, 0.1748], ["Si", 0.125, 0.125, 0.1311], ["Si", 0.375, 0.375, 0.1311], ["Si", 0.125, 0.625, 0.1311], ["Si", 0.375, 0.875, 0.1311], ["Si", 0.625, 0.125, 0.1311], ["Si", 0.875, 0.375, 0.1311], ["Si", 0.625, 0.625, 0.1311], ["Si", 0.875, 0.875, 0.1311], ["Si", 0.0008, 0.0026, 0.0854], ["Si", 0.2502, 0.2519, 0.0868], ["Si", 0.9973, 0.5017, 0.0858], ["Si", 0.2458, 0.7517, 0.0851], ["Si", 0.4944, 0.0018, 0.0873], ["Si", 0.754, 0.2522, 0.0852], ["Si", 0.5022, 0.4937, 0.086], ["Si", 0.7501, 0.7498, 0.089], ["Si", 0.1076, 0.3587, 0.0451], ["Si", 0.3786, 0.13, 0.0409], ["Si", 0.1128, 0.8722, 0.0386], ["Si", 0.3731, 0.6198, 0.0442], ["Si", 0.6239, 0.3641, 0.0389], ["Si", 0.8873, 0.1365, 0.0398], ["Si", 0.6217, 0.872, 0.0471], ["Si", 0.8706, 0.6341, 0.042], ["Si", 0.0108, 0.2015, 0.9738], ["Si", 0.2278, 0.0215, 0.0019], ["Si", 0.9475, 0.7881, 0.9913], ["Si", 0.2384, 0.4845, 0.0076], ["Si", 0.543, 0.1991, 0.9913], ["Si", 0.7507, 0.9987, 0.0069], ["Si", 0.5211, 0.7276, 0.002], ["Si", 0.7251, 0.5236, 0.0018], ["P", 0.7145, 0.7347, 0.5248], ["O", 0.9932, 0.8903, 0.6906], ["O", 0.5068, 0.1029, 0.8118], ["O", 0.4123, 0.4548, 0.7671], ["O", 0.1553, 0.2368, 0.581], ["O", 0.3527, 0.2191, 0.7538], ["O", 0.3215, 0.3951, 0.9773], ["O", 0.4169, 0.931, 0.8934], ["O", 0.2379, 0.5912, 0.7937], ["O", 0.6905, 0.2279, 0.8086], ["O", 0.1245, 0.2596, 0.7475], ["O", 0.817, 0.9106, 0.6149], ["Hf", 0.0591, 0.9189, 0.832], ["O", 0.0515, 0.3138, 0.9429], ["O", 0.784, 0.6324, 0.6253], ["P", 0.8996, 0.1369, 0.8876], ["P", 0.3297, 0.5619, 0.7549], ["Hf", 0.5205, 0.286, 0.7855], ["O", 0.4717, 0.5556, 0.4859], ["Hf", 0.7199, 0.7235, 0.8323], ["O", 0.5555, 0.4651, 0.5809], ["O", 0.6177, 0.6257, 0.6993], ["O", 0.494, 0.503, 0.9078], ["O", 0.7645, 0.9984, 0.7611], ["O", 0.755, 0.7153, 0.8933], ["Hf", 0.2859, 0.9398, 0.4999], ["O", 0.1813, 0.0285, 0.7038], ["Hf", 0.6686, 0.4483, 0.7051], ["O", 0.4032, 0.9027, 0.6531], ["O", 0.1258, 0.1041, 0.9757], ["O", 0.7621, 0.6168, 0.5421], ["O", 0.3561, 0.1374, 0.6079], ["P", 0.3704, 0.8648, 0.9334], ["Hf", 0.4184, 0.6779, 0.529], ["O", 0.5988, 0.8809, 0.8277], ["O", 0.1078, 0.9363, 0.4832], ["P", 0.2694, 0.2491, 0.6072], ["O", 0.0129, 0.2993, 0.5134], ["O", 0.8381, 0.5106, 0.7201], ["O", 0.3539, 0.8431, 0.5539], ["Hf", 0.3847, 0.8465, 0.713], ["O", 0.7943, 0.4796, 0.9582], ["O", 0.6481, 0.09, 0.9824], ["O", 0.2346, 0.4917, 0.8976], ["Hf", 0.7927, 0.384, 0.8154], ["O", 0.4907, 0.376, 0.8431], ["O", 0.8429, 0.8977, 0.9818], ["P", 0.8896, 0.8971, 0.5733], ["O", 0.7112, 0.7287, 0.4754], ["O", 0.5699, 0.844, 0.7153], ["O", 0.6621, 0.4213, 0.7718], ["Hf", 0.1375, 0.6392, 0.921], ["O", 0.9044, 0.1394, 0.9369], ["Hf", 0.1067, 0.3604, 0.8841], ["O", 0.9288, 0.4845, 0.4795], ["O", 0.4962, 0.2391, 0.9441], ["P", 0.131, 0.9129, 0.6816], ["O", 0.7988, 0.2962, 0.4777], ["P", 0.0478, 0.3556, 0.7708], ["O", 0.9134, 0.3166, 0.7722], ["Hf", 0.3524, 0.3467, 0.705], ["O", 0.5737, 0.598, 0.8383], ["O", 0.958, 0.6889, 0.752], ["O", 0.4784, 0.7981, 0.9555], ["O", 0.365, 0.3614, 0.4531], ["P", 0.6663, 0.7454, 0.719], ["O", 0.8267, 0.5628, 0.8297], ["Hf", 0.8943, 0.8769, 0.7528], ["O", 0.206, 0.8011, 0.695], ["O", 0.6935, 0.4294, 0.8752], ["O", 0.1194, 0.6199, 0.4506], ["O", 0.8335, 0.392, 0.5485], ["Hf", 0.4152, 0.9466, 0.8287], ["O", 0.1588, 0.8084, 0.7831], ["Hf", 0.077, 0.1245, 0.5227], ["O", 0.965, 0.0998, 0.4713], ["O", 0.6331, 0.1287, 0.4507], ["O", 0.2184, 0.0272, 0.55], ["O", 0.3201, 0.9645, 0.9634], ["O", 0.0951, 0.3843, 0.8154], ["O", 0.1328, 0.73, 0.8534], ["O", 0.5333, 0.3158, 0.7141], ["O", 0.0002, 0.6178, 0.6777], ["Hf", 0.7369, 0.4852, 0.594], ["O", 0.2554, 0.2584, 0.8856], ["Hf", 0.8993, 0.7516, 0.6442], ["O", 0.2238, 0.1617, 0.4789], ["O", 0.7846, 0.7944, 0.6963], ["Hf", 0.8301, 0.5569, 0.9032], ["O", 0.4465, 0.9839, 0.4749], ["O", 0.7937, 0.8515, 0.5364], ["O", 0.7129, 0.73, 0.7647], ["Hf", 0.3734, 0.3567, 0.9196], ["O", 0.5813, 0.7581, 0.5389], ["O", 0.1441, 0.9329, 0.6326], ["O", 0.2701, 0.7742, 0.9225], ["O", 0.4348, 0.46, 0.651], ["O", 0.9757, 0.7878, 0.5833], ["Hf", 0.6902, 0.0433, 0.8162], ["Hf", 0.2152, 0.089, 0.7649], ["O", 0.3516, 0.3555, 0.5848], ["O", 0.0052, 0.5268, 0.8929], ["P", 0.9599, 0.5784, 0.723], ["P", 0.561, 0.4828, 0.866], ["O", 0.9495, 0.0117, 0.5561], ["O", 0.3662, 0.5819, 0.5824], ["O", 0.16, 0.5825, 0.979], ["O", 0.8853, 0.8472, 0.8187], ["O", 0.051, 0.4777, 0.7422], ["O", 0.2508, 0.2878, 0.6543], ["O", 0.7215, 0.3928, 0.6478], ["O", 0.781, 0.0755, 0.8722], ["O", 0.6216, 0.6262, 0.9858], ["O", 0.3616, 0.963, 0.7603], ["O", 0.0076, 0.0558, 0.8715], ["P", 0.2224, 0.7246, 0.8147], ["P", 0.4287, 0.4679, 0.6027], ["O", 0.8878, 0.8709, 0.4497], ["O", 0.301, 0.7531, 0.4805], ["O", 0.2623, 0.51, 0.7156], ["O", 0.0306, 0.0005, 0.7751], ["O", 0.9846, 0.732, 0.944], ["P", 0.8941, 0.3663, 0.5054], ["Hf", 0.3084, 0.9576, 0.6039], ["O", 0.3957, 0.6793, 0.7433], ["O", 0.3504, 0.7671, 0.8266], ["O", 0.23, 0.0161, 0.8255], ["O", 0.9135, 0.2675, 0.8666]]}, "structure_after_r2scan": {"lattice_angstrom": [[10.88, 0.0, 0.0], [0.0, 10.88, 0.0], [0.0, 0.0, 31.128]], "sites_fractional": [["Si", 0.9936, 0.9771, 0.4433], ["Si", 0.2713, 0.2501, 0.4394], ["Si", 0.014, 0.5194, 0.4356], ["Si", 0.2265, 0.7109, 0.4339], ["Si", 0.5281, 0.0305, 0.435], ["Si", 0.7391, 0.2233, 0.4345], ["Si", 0.461, 0.4713, 0.4405], ["Si", 0.7867, 0.7773, 0.4316], ["Si", 0.1213, 0.3625, 0.3981], ["Si", 0.3826, 0.1283, 0.391], ["Si", 0.128, 0.8739, 0.3946], ["Si", 0.3708, 0.6101, 0.3918], ["Si", 0.6239, 0.3768, 0.3988], ["Si", 0.8808, 0.1116, 0.3927], ["Si", 0.6279, 0.8769, 0.3944], ["Si", 0.8795, 0.6255, 0.3905], ["Si", 0.9965, 0.2466, 0.3504], ["Si", 0.2525, 0.9991, 0.3501], ["Si", 0.0049, 0.7529, 0.3483], ["Si", 0.2412, 0.4898, 0.3496], ["Si", 0.5047, 0.2567, 0.3493], ["Si", 0.7491, 0.9999, 0.3483], ["Si", 0.4989, 0.7477, 0.3513], ["Si", 0.7465, 0.4983, 0.3508], ["Si", 0.125, 0.125, 0.3058], ["Si", 0.375, 0.375, 0.3058], ["Si", 0.125, 0.625, 0.3058], ["Si", 0.375, 0.875, 0.3058], ["Si", 0.625, 0.125, 0.3058], ["Si", 0.875, 0.375, 0.3058], ["Si", 0.625, 0.625, 0.3058], ["Si", 0.875, 0.875, 0.3058], ["Si", 0.0, 0.0, 0.2621], ["Si", 0.25, 0.25, 0.2621], ["Si", 0.0, 0.5, 0.2621], ["Si", 0.25, 0.75, 0.2621], ["Si", 0.5, 0.0, 0.2621], ["Si", 0.75, 0.25, 0.2621], ["Si", 0.5, 0.5, 0.2621], ["Si", 0.75, 0.75, 0.2621], ["Si", 0.125, 0.375, 0.2184], ["Si", 0.375, 0.125, 0.2184], ["Si", 0.125, 0.875, 0.2184], ["Si", 0.375, 0.625, 0.2184], ["Si", 0.625, 0.375, 0.2184], ["Si", 0.875, 0.125, 0.2184], ["Si", 0.625, 0.875, 0.2184], ["Si", 0.875, 0.625, 0.2184], ["Si", 0.0, 0.25, 0.1748], ["Si", 0.25, 0.0, 0.1748], ["Si", 0.0, 0.75, 0.1748], ["Si", 0.25, 0.5, 0.1748], ["Si", 0.5, 0.25, 0.1748], ["Si", 0.75, 0.0, 0.1748], ["Si", 0.5, 0.75, 0.1748], ["Si", 0.75, 0.5, 0.1748], ["Si", 0.125, 0.125, 0.1311], ["Si", 0.375, 0.375, 0.1311], ["Si", 0.125, 0.625, 0.1311], ["Si", 0.375, 0.875, 0.1311], ["Si", 0.625, 0.125, 0.1311], ["Si", 0.875, 0.375, 0.1311], ["Si", 0.625, 0.625, 0.1311], ["Si", 0.875, 0.875, 0.1311], ["Si", 0.9992, 0.0025, 0.0855], ["Si", 0.2546, 0.2492, 0.0878], ["Si", 0.996, 0.5033, 0.0868], ["Si", 0.2441, 0.7538, 0.0857], ["Si", 0.4972, 0.0008, 0.0886], ["Si", 0.7538, 0.2522, 0.0855], ["Si", 0.5025, 0.4948, 0.0863], ["Si", 0.7498, 0.7505, 0.0897], ["Si", 0.1229, 0.3725, 0.047], ["Si", 0.3841, 0.1276, 0.0425], ["Si", 0.1117, 0.8712, 0.0379], ["Si", 0.3776, 0.629, 0.0457], ["Si", 0.6241, 0.3662, 0.0389], ["Si", 0.8863, 0.1375, 0.04], ["Si", 0.6271, 0.8778, 0.0482], ["Si", 0.8694, 0.6334, 0.0432], ["Si", 0.0401, 0.2395, 0.9942], ["Si", 0.2314, 0.0235, 0.0049], ["Si", 0.943, 0.784, 0.9928], ["Si", 0.2487, 0.499, 0.0081], ["Si", 0.5427, 0.2012, 0.9934], ["Si", 0.7535, 0.0019, 0.0064], ["Si", 0.5224, 0.7382, 0.0046], ["Si", 0.7217, 0.5295, 0.0029], ["P", 0.7164, 0.7308, 0.5247], ["O", 0.0036, 0.8849, 0.6919], ["O", 0.5018, 0.1168, 0.8124], ["O", 0.4142, 0.4671, 0.7713], ["O", 0.1556, 0.2324, 0.5846], ["O", 0.3502, 0.2318, 0.7533], ["O", 0.3253, 0.4041, 0.9781], ["O", 0.416, 0.9337, 0.8942], ["O", 0.239, 0.6031, 0.7942], ["O", 0.6882, 0.2385, 0.8073], ["O", 0.116, 0.2572, 0.7512], ["O", 0.8248, 0.8977, 0.6157], ["Hf", 0.0574, 0.9346, 0.8327], ["O", 0.0394, 0.3147, 0.9489], ["O", 0.8076, 0.614, 0.6293], ["P", 0.8872, 0.1381, 0.8886], ["P", 0.3346, 0.5727, 0.7566], ["Hf", 0.5181, 0.3005, 0.7873], ["O", 0.4788, 0.5529, 0.4853], ["Hf", 0.717, 0.7322, 0.8334], ["O", 0.5617, 0.4538, 0.5828], ["O", 0.6273, 0.6246, 0.7008], ["O", 0.4888, 0.5138, 0.9107], ["O", 0.7701, 0.0006, 0.7579], ["O", 0.7497, 0.7399, 0.8936], ["Hf", 0.2857, 0.9393, 0.4989], ["O", 0.1853, 0.0286, 0.7031], ["Hf", 0.6824, 0.4498, 0.7082], ["O", 0.4061, 0.9099, 0.6534], ["O", 0.1368, 0.1253, 0.9855], ["O", 0.7506, 0.6185, 0.5491], ["O", 0.3609, 0.1348, 0.6084], ["P", 0.3664, 0.871, 0.9345], ["Hf", 0.4209, 0.678, 0.5258], ["O", 0.5955, 0.8919, 0.825], ["O", 0.1101, 0.9432, 0.4825], ["P", 0.2736, 0.2454, 0.6081], ["O", 0.0137, 0.2958, 0.5153], ["O", 0.852, 0.5106, 0.721], ["O", 0.3568, 0.8397, 0.5539], ["Hf", 0.3955, 0.855, 0.7129], ["O", 0.7914, 0.4948, 0.9583], ["O", 0.644, 0.0899, 0.9846], ["O", 0.2304, 0.4889, 0.9006], ["Hf", 0.7907, 0.394, 0.8219], ["O", 0.4891, 0.3848, 0.8467], ["O", 0.8414, 0.8938, 0.9825], ["P", 0.8949, 0.8881, 0.5732], ["O", 0.7315, 0.7094, 0.4765], ["O", 0.58, 0.8445, 0.7135], ["O", 0.666, 0.4361, 0.7756], ["Hf", 0.1403, 0.637, 0.9206], ["O", 0.8688, 0.1348, 0.9351], ["Hf", 0.0964, 0.353, 0.8898], ["O", 0.9306, 0.4812, 0.4803], ["O", 0.4938, 0.242, 0.9463], ["P", 0.1404, 0.9089, 0.6821], ["O", 0.7987, 0.2926, 0.4792], ["P", 0.0495, 0.3575, 0.7758], ["O", 0.9127, 0.3312, 0.778], ["Hf", 0.359, 0.3573, 0.7039], ["O", 0.5705, 0.6092, 0.8417], ["O", 0.9654, 0.6891, 0.7545], ["O", 0.4736, 0.8118, 0.9595], ["O", 0.3665, 0.3602, 0.4556], ["P", 0.6768, 0.7466, 0.7184], ["O", 0.8253, 0.576, 0.835], ["Hf", 0.9002, 0.8781, 0.7531], ["O", 0.2176, 0.8013, 0.6978], ["O", 0.6897, 0.4416, 0.879], ["O", 0.1194, 0.6167, 0.4527], ["O", 0.8359, 0.3907, 0.5491], ["Hf", 0.4155, 0.9579, 0.8296], ["O", 0.1578, 0.8202, 0.7841], ["Hf", 0.0774, 0.1194, 0.5212], ["O", 0.9582, 0.096, 0.4745], ["O", 0.6339, 0.127, 0.453], ["O", 0.2213, 0.0252, 0.5504], ["O", 0.3067, 0.9732, 0.9611], ["O", 0.1031, 0.38, 0.8197], ["O", 0.1334, 0.7369, 0.8544], ["O", 0.5376, 0.3291, 0.7173], ["O", 0.0195, 0.6171, 0.6811], ["Hf", 0.7428, 0.4759, 0.5959], ["O", 0.248, 0.2564, 0.892], ["Hf", 0.9148, 0.7432, 0.6442], ["O", 0.2264, 0.1626, 0.4798], ["O", 0.7955, 0.7902, 0.6953], ["Hf", 0.841, 0.5901, 0.9088], ["O", 0.4487, 0.9802, 0.4759], ["O", 0.797, 0.8467, 0.5368], ["O", 0.7223, 0.7382, 0.7646], ["Hf", 0.3736, 0.359, 0.9205], ["O", 0.5819, 0.7645, 0.5332], ["O", 0.1512, 0.9208, 0.6329], ["O", 0.2708, 0.7744, 0.9242], ["O", 0.4325, 0.4648, 0.65], ["O", 0.9808, 0.7772, 0.5821], ["Hf", 0.6867, 0.0532, 0.8106], ["Hf", 0.2171, 0.0944, 0.7637], ["O", 0.3522, 0.3536, 0.5851], ["O", 0.0048, 0.5251, 0.8938], ["P", 0.9733, 0.5789, 0.7255], ["P", 0.559, 0.4937, 0.8696], ["O", 0.955, 0.0039, 0.5581], ["O", 0.3756, 0.5798, 0.5799], ["O", 0.1615, 0.5908, 0.9799], ["O", 0.8915, 0.8518, 0.8184], ["O", 0.0613, 0.4796, 0.7471], ["O", 0.2608, 0.2845, 0.6558], ["O", 0.7232, 0.3878, 0.6507], ["O", 0.7829, 0.0736, 0.863], ["O", 0.6197, 0.6346, 0.9877], ["O", 0.3689, 0.971, 0.7601], ["O", 0.006, 0.0661, 0.8731], ["P", 0.2213, 0.736, 0.8154], ["P", 0.4322, 0.4655, 0.6013], ["O", 0.8893, 0.8681, 0.4517], ["O", 0.2997, 0.7508, 0.4805], ["O", 0.2702, 0.5192, 0.717], ["O", 0.0315, 0.0098, 0.7753], ["O", 0.9679, 0.716, 0.9445], ["P", 0.8958, 0.3626, 0.5056], ["Hf", 0.3124, 0.9543, 0.6021], ["O", 0.4026, 0.6891, 0.7455], ["O", 0.3489, 0.779, 0.8273], ["O", 0.2316, 0.0292, 0.8248], ["O", 0.9055, 0.2722, 0.8681]]}, "definitions": "The barrier for holes is the channel's valence edge less the insulator's, and that for electrons is the insulator's conduction edge less the channel's. By our own rule, the glass's valence edge passes over one filled level for every 20 anions, which in oxides usually puts it 0.2 to 0.7 eV under the highest, and with nitrogen can put it further. Its conduction edge passes over up to as many empty levels that are spread over fewer than ten atoms.", "run_times": ["r²SCAN and HSE06 on the channel's crystal in our DFT code (8 atoms): 26 s on 16 vCPUs (Intel Xeon).", "melt, quench and vibrations of the glass with PET-MAD, 6 runs (96 atoms): 1,953 to 2,842 s each on 4 vCPUs (AMD EPYC).", "r²SCAN relaxation of the glass in our DFT code, 6 runs (96 atoms): 174 to 412 s each on 16 vCPUs (AMD EPYC, Intel Xeon).", "levels of the glass in our DFT code, once with HSE06 and twice with dielectric-dependent PBE0, 6 runs (96 atoms): 383 to 641 s each on 16 vCPUs (AMD EPYC, Intel Xeon).", "melt and quench of the insulator on the channel with PET-MAD, 10 runs (216 atoms): 699 to 1,502 s each on 16 vCPUs (AMD EPYC, Intel Xeon).", "r²SCAN relaxation of the stack in our DFT code, 10 runs (216 atoms): 139 to 702 s each on 16 vCPUs (AMD EPYC, Intel Xeon)."]}